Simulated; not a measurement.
{"formula": "K3TlF4", "space_group": "I4/mmm", "property": "band gap", "method": {"name": "HSE06, without phonons or spin–orbit coupling, but for the values that name the coupling", "program": "dft", "known_error": "In our tests on ten halides of Tl or Pb, HSE06 without spin–orbit coupling missed the measured gap by 0.3 eV on average, either way."}, "notes": ["The change that spin–orbit coupling makes to the gap is from HSE06 made self-consistent with it.", "In our tests on five halides of Tl or Pb, HSE06's gap with the coupling was 0.4 to 1.0 eV narrower than the measured one.", "Coordinates of k are in the reciprocal axes of the conventional cell."], "values": {"band_gap_eV": 5.15, "gap_type": "indirect", "valence_top_at": "zone-boundary point k = (0.5, 0.5, 0.5)", "conduction_bottom_at": "zone-boundary point k = (0.5, 0, 0.5)", "least_direct_gap_eV": 5.38, "least_direct_gap_at": "zone-boundary point k = (0.5, 0.5, 0)", "band_gap_with_spin_orbit_eV": 4.67, "gap_type_with_spin_orbit": "direct, or nearly so", "least_direct_gap_with_spin_orbit_eV": 4.67}, "structure": {"cell": {"a": 5.39, "c": 10.782}, "sites": [["K", "2a", 0, 0, 0], ["K", "4d", 0, 0.5, 0.25], ["Tl", "2b", 0, 0, 0.5], ["F", "4c", 0, 0.5, 0], ["F", "4e", 0, 0, 0.2429]], "relaxed_in": "r²SCAN", "starting_structure": "a calculated one from the Alexandria database"}, "ground_state": {"method": "r²SCAN", "program": "dft", "energy_above_hull_meV_per_atom": 15, "band_gap_eV": 4.43, "band_gap_with_spin_orbit_eV": 3.91, "magnetic_order": "none"}, "run_times": {"this_property": ["HSE06 single point with band energies, 2 runs (8 atoms, bands at 3 k-points): 8 s (32 k-points) and 8 s (3×3×3 k-mesh) on 16 vCPUs (Intel Xeon).", "HSE06+SOC single point with band energies (8 atoms, 3×3×3 k-mesh, bands at 3 k-points): 49 s on 16 vCPUs (Intel Xeon).", "Together these used 17 vCPU-minutes."]}}